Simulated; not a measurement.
{"series": "Co adatoms on monolayer WS₂, under strain", "what_changes": "the biaxial strain", "about": "These values are gathered from the members' own records, and the series may have further members that aren't given here. A pair of members is compared in the methods that have both. The methods disagree on it if two put it in opposite orders, each by more than any stated margin, and it's otherwise too close to tell if one is within that margin. Signs are counted likewise. A percentage is null where the mean size is within the margin. Agreement between methods doesn't show that they're right.", "quantities": [{"quantity": "barrier for hopping, in the easiest direction, in eV", "methods_and_checks": ["Plane-wave PAW in the DFT code. Sites and paths were searched on a learned potential that was corrected to each member's first method, and were converged in every semilocal one, while any hybrid's values are single points. A barrier for hopping is the highest saddle on the lowest route that was found from the adatom's lowest site to a copy of it, less that site's energy. On flat faces, mostly of metals, r²SCAN+rVV10's barriers have a median error of 26% against 87 measurements, which misses our mark of 20%. Only 9 of them weren't on metals."], "members": [{"member": "no strain", "r²SCAN+rVV10": 0.87, "rev-vdW-DF2": 0.896, "PBEsol": 0.992, "HSE06": 0.705}, {"member": "1.5% of biaxial tension", "r²SCAN+rVV10": 0.822, "rev-vdW-DF2": 0.846, "PBEsol": 0.936, "HSE06": 0.664}, {"member": "3% of biaxial tension", "r²SCAN+rVV10": 0.769, "rev-vdW-DF2": 0.791, "PBEsol": 0.875, "HSE06": 0.614}], "agreement": {"margin": 0.02, "all methods": {"on_each_member's_sign": {"agree": 3, "disagree": 0}, "on_each_pair's_order": {"agree": 3, "disagree": 0}}, "rev-vdW-DF2 against r²SCAN+rVV10": {"on_each_member's_sign": {"agree": 3, "disagree": 0}, "on_each_pair's_order": {"agree": 3, "disagree": 0}, "mean_difference": 0.024, "mean_absolute_difference_as_percent_of_the_mean_size": 2.9, "mean_absolute_difference_in_changes_between_members_as_percent_of_their_mean_size": 4.0}, "PBEsol against r²SCAN+rVV10": {"on_each_member's_sign": {"agree": 3, "disagree": 0}, "on_each_pair's_order": {"agree": 3, "disagree": 0}, "mean_difference": 0.114, "mean_absolute_difference_as_percent_of_the_mean_size": 13.9, "mean_absolute_difference_in_changes_between_members_as_percent_of_their_mean_size": 15.8}, "HSE06 against r²SCAN+rVV10": {"on_each_member's_sign": {"agree": 3, "disagree": 0}, "on_each_pair's_order": {"agree": 3, "disagree": 0}, "mean_difference": -0.159, "mean_absolute_difference_as_percent_of_the_mean_size": 19.4, "mean_absolute_difference_in_changes_between_members_as_percent_of_their_mean_size": 9.9}}}, {"quantity": "adsorption energy, in eV", "methods_and_checks": ["Plane-wave PAW in the DFT code. Sites and paths were searched on a learned potential that was corrected to each member's first method, and were converged in every semilocal one, while any hybrid's values are single points. An adsorption energy is from the clean slab and the free atom, and is negative where the atom binds. Against 26 measured adsorption energies of metal atoms, nearly all on metals, r²SCAN+rVV10's median error is 26% (0.53 eV; always guessing the measured median gives 15%), and it binds too strongly in 21. That misses our mark of 10%."], "members": [{"member": "no strain", "r²SCAN+rVV10": -2.142, "rev-vdW-DF2": -2.505, "PBEsol": -3.166, "HSE06+D3(BJ)": -1.222}, {"member": "1.5% of biaxial tension", "r²SCAN+rVV10": -2.2, "rev-vdW-DF2": -2.552, "PBEsol": -3.208, "HSE06+D3(BJ)": -1.275}, {"member": "3% of biaxial tension", "r²SCAN+rVV10": -2.261, "rev-vdW-DF2": -2.603, "PBEsol": -3.254, "HSE06+D3(BJ)": -1.33}], "agreement": {"margin": 0.02, "all methods": {"on_each_member's_sign": {"agree": 3, "disagree": 0}, "on_each_pair's_order": {"agree": 3, "disagree": 0}}, "rev-vdW-DF2 against r²SCAN+rVV10": {"on_each_member's_sign": {"agree": 3, "disagree": 0}, "on_each_pair's_order": {"agree": 3, "disagree": 0}, "mean_difference": -0.352, "mean_absolute_difference_as_percent_of_the_mean_size": 16.0, "mean_absolute_difference_in_changes_between_members_as_percent_of_their_mean_size": 17.6}, "PBEsol against r²SCAN+rVV10": {"on_each_member's_sign": {"agree": 3, "disagree": 0}, "on_each_pair's_order": {"agree": 3, "disagree": 0}, "mean_difference": -1.01, "mean_absolute_difference_as_percent_of_the_mean_size": 45.8, "mean_absolute_difference_in_changes_between_members_as_percent_of_their_mean_size": 26.1}, "HSE06+D3(BJ) against r²SCAN+rVV10": {"on_each_member's_sign": {"agree": 3, "disagree": 0}, "on_each_pair's_order": {"agree": 3, "disagree": 0}, "mean_difference": 0.925, "mean_absolute_difference_as_percent_of_the_mean_size": 42.0, "mean_absolute_difference_in_changes_between_members_as_percent_of_their_mean_size": 9.2}}}]}